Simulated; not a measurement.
{"formula": "K4CdNp3O12", "space_group": "Im-3m", "property": "effective masses", "method": {"name": "r²SCAN without spin–orbit coupling or phonons, as the bare bands' conductivity masses, averaged over each edge's carriers at 300 K", "program": "The DFT code and BoltzTraP2 26.3.1"}, "notes": ["The distance to the next band is the least at one k-point, among the states within 0.1 eV of the edge.", "The moments are held in their order, which a real crystal may have lost at 300 K. Another order, even of nearly the same energy, can halve or double a heavy mass.", "Values are capped at 50 mₑ. A heavier mass is only rough, and the interpolation's noise can make it far too light.", "The calculated cell is nearly 8 copies of a smaller one. That folds the bands, so the next band can be the same one, brought from another wavevector.", "In reality an actinide's 5f bands are much changed by spin–orbit coupling and by correlation, which are left out, so the figures for any edge that is made of them are only a rough guide.", "The remaining notes are on the crystal's structure and ground state.", "A partly filled 5f shell has several states in r²SCAN, and a calculation can end in one that is up to 0.1 eV per atom above the lowest, with another gap and another ranking of the magnetic orders.", "The ground state's moments on neptunium are the spins alone, without the orbital moments that spin–orbit coupling brings. The real moments on neptunium, and their order, may be quite different, or they may vanish.", "r²SCAN puts the filled 5f levels of neptunium too high and the empty ones too low, so the real gap may be much wider than r²SCAN's, as it was by 1.5 to 2 eV in our tests of three dioxides.", "With spin–orbit coupling a gap in r²SCAN is usually too narrow, so it needn't be nearer the real one than the gap without.", "r²SCAN can choose the wrong magnetic order, or give one to a crystal that really has none."], "caution": "Some of these results are doubtful; see the notes after them.", "structure": {"cell": {"a": 8.5}, "sites": [["K", "8c", 0.25, 0.25, 0.25], ["Cd", "2a", 0, 0, 0], ["Np", "6b", 0, 0.5, 0.5], ["O", "12d", 0.25, 0, 0.5], ["O", "12e", 0.2723, 0, 0]], "relaxed_in": "r²SCAN", "starting_structure": "a calculated one from the Alexandria database"}, "values": {"electron_mass_mₑ": 2.7, "electron_density_of_states_mass_mₑ": 5.2, "effective_density_of_conduction_states_at_300_K_per_cm3": 3e+20, "distance_to_the_next_conduction_band_of_its_spin_eV": 0.0, "hole_mass_mₑ": "over 50", "hole_density_of_states_mass_mₑ": 50, "effective_density_of_valence_states_at_300_K_per_cm3": 8.9e+21, "distance_to_the_next_valence_band_of_its_spin_eV": 0.0}, "ground_state": {"method": "r²SCAN", "program": "dft", "energy_above_hull_meV_per_atom": 0, "magnetic_order": "antiferromagnetic"}, "notes_on_the_results": {"notes": ["Three bands of one spin meet at the conduction bottom, to within 5 meV.", "Holes: 8200 mₑ in all directions. Their density-of-states mass, with all bands and valleys, is 50.0 mₑ. Three bands of one spin meet at the edge, to within 5 meV.", "The gap of these bands, 1.72 eV, is well under HSE06's, 3.43, so their edges may be other states than the real ones, or have other shapes.", "The remaining notes are on the crystal's structure and ground state.", "The ground state's band edges weren't searched for again with spin–orbit coupling, so its gap with that may be too wide."], "on_the_method": {"known_error": "We have no test on magnets or on bands as narrow as its holes', whose masses depend strongly on the functional, and whose real carriers often hop as small polarons."}}, "run_times": {"this_property": ["r²SCAN single point with band energies, 7 runs (40 atoms, 54 k-points, spin-polarised): from 54 s (bands at 17 k-points) to 9.8 min (bands at 160 k-points) on 16 vCPUs, summing to 26 min.", "BoltzTraP2, band interpolation and Boltzmann transport (40 atoms, 28 bands, 65 irreducible k-points): 5 s on 4 vCPUs (AMD EPYC).", "Together these used 6.9 vCPU-hours."]}}